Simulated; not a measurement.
{"formula": "Sr2AgCuO4", "space_group": "P4/mmm", "property": "surface energy and work function", "of": {"face": "(1 1 1)", "termination": "O, with Sr2AgCuO2 at 1.21 Å beneath it as cut"}, "method": {"name": "r²SCAN on a slab", "program": "dft", "known_error": "In our r²SCAN tests, work functions were 0.2 eV too low on average and up to 0.7 (37 faces of 16 crystals), and five elements' mean surface energies within 21% of measurement; compounds' are untested."}, "notes": ["The surface stress is rough: in our test on one face of a metal, it went from 0.8 to 1.9 N/m with the mesh and the thickness.", "The cut parts a slightly buckled plane of atoms, and a face that ends in the whole plane can have very different values.", "The cut breaks 18.6 Sr–O (2.65 Å) and 4.7 Ag–O (2.17 Å) bonds per nm², for the two new faces together.", "The slab is bare and stoichiometric. A learned potential (PET-OMat) chose its cut and starting positions, from which r²SCAN relaxed it. A reconstruction may have been missed, and no other thickness was tried.", "The remaining notes are on the crystal's structure and ground state.", "r²SCAN binds monovalent Cu in oxides too weakly against divalent Cu and the metal, by about 0.1 eV for each Cu atom in our test against measurement. So it makes Cu₂O unstable against CuO and Cu, though the real one is stable."], "caution": "The crystal's structure or ground state is in some doubt; see the notes after the results.", "structure": {"cell": {"a": 5.743, "c": 3.392}, "sites": [["Ag", "1a", 0, 0, 0], ["Sr", "2e", 0, 0.5, 0.5], ["Cu", "1c", 0.5, 0.5, 0], ["O", "4j", 0.2666, 0.2666, 0]], "relaxed_in": "r²SCAN", "starting_structure": "a calculated one, made by putting other elements into a structure from the Materials Project or the Crystallography Open Database and relaxing it with the learned potential PET-OMat", "slab": {"atoms": 32, "thickness_A": 10.4, "surface_cell": {"a": 6.67, "b": 6.67, "gamma": 75.0}}}, "values": {"surface_energy_J_per_m2": 0.87, "work_function_eV": 4.7, "tensile_surface_stress_averaged_over_directions_N_per_m": 1.1, "outer_atoms_move_out_from_slab_middle_A": {"O": -0.27}}, "ground_state": {"method": "r²SCAN", "program": "dft", "energy_above_hull_meV_per_atom": 11, "magnetic_order": "none"}, "notes_on_the_results": {"notes": ["The remaining notes are on the crystal's structure and ground state.", "The crystal's relaxation began in space group C2/m with 8 atoms in the primitive cell, and ended within 0.03 Å of the higher symmetry of space group P4/mmm.", "By the formula's charges, there are holes on its Cu, its Ag or its anions, which r²SCAN may spread too far. So the real crystal may have moments or a gap, as most other salts with such holes do in our calculations."]}, "run_times": {"this_property": ["The learned potential PET-OMat, first guess at the structure, which DFT may not use (8 atoms): 8 s on 4 vCPUs (Intel Xeon).", "The learned potential PET-OMat, screening and relaxations of candidate slabs, 3 runs (at most 96 atoms): from 54 s (1 face) to 4.0 min (12 faces) on 16 vCPUs, summing to 6.3 min.", "r²SCAN relaxation in a fixed cell, 3 runs (cell with vacuum): from 15 s (24 atoms, 55 k-points, 5 steps) to 87 s (32 atoms, 36 k-points, 6 steps) on 16 vCPUs, summing to 2.6 min.", "r²SCAN single point, 4 runs: from 23 s (32 atoms, 81 k-points, cell with vacuum) to 2.0 min (32 atoms, 80 k-points, cell with vacuum) on 16 vCPUs, summing to 4.0 min.", "r²SCAN single point, 2 runs (8 atoms): 2.1 min (1,792 k-points) and 2.2 min (2,025 k-points) on 4 vCPUs (Intel Xeon).", "Together these used 3.8 vCPU-hours.", "These runs were for 3 cuts of its faces together."]}}